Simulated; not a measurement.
{"formula": "MgHf3Pt2", "space_group": "Pmc2_1", "property": "electric field gradients and quadrupole couplings", "method": {"name": "r²SCAN", "program": "dft", "known_error": "These runs use's own PAW data, which differ from the ground state's."}, "notes": ["The gradients are for atoms at rest. Vzz is the tensor's principal value of largest size. A coupling is the size of eQVzz/h, for the isotope's tabulated quadrupole moment Q (Stone, IAEA, INDC(NDS)-0833, 2021). A site's number counts its element's sites in the structure's order.", "Spin–orbit coupling is left out, which can move the gradients at and beside Hf and Pt. In our tests it moved some heavy elements' by next to nothing, and Bi's in Bi₂Se₃ by over half."], "caution": "Some of these results are doubtful; see the notes after them.", "structure": {"cell": {"a": 4.511, "b": 8.08, "c": 6.575}, "sites": [["Mg", "2a", 0, 0.0698, 0], ["Hf", "2a", 0, 0.3202, 0.3714], ["Hf", "2b", 0.5, 0.1664, 0.6819], ["Hf", "2b", 0.5, 0.4305, 0.0391], ["Pt", "2a", 0, 0.356, 0.7699], ["Pt", "2b", 0.5, 0.1583, 0.2799]], "relaxed_in": "r²SCAN", "starting_structure": "a calculated one from the Alexandria database"}, "values": {"sites": {"Mg": {"Vzz_1e21_V_per_m2": 0.53, "asymmetry": 0.66, "isotope": "25Mg", "quadrupole_coupling_size_MHz": 2.53, "highest_NQR_line_MHz": 0.709}, "Hf1": {"Vzz_1e21_V_per_m2": 14.8, "asymmetry": 0.48, "isotope": "177Hf", "quadrupole_coupling_size_MHz": 1206, "highest_NQR_line_MHz": 252}, "Hf2": {"Vzz_1e21_V_per_m2": -14.9, "asymmetry": 0.92, "isotope": "177Hf", "quadrupole_coupling_size_MHz": 1210, "highest_NQR_line_MHz": 236}, "Hf3": {"Vzz_1e21_V_per_m2": -12.7, "asymmetry": 0.3, "isotope": "177Hf", "quadrupole_coupling_size_MHz": 1033, "highest_NQR_line_MHz": 219}, "Pt1": {"Vzz_1e21_V_per_m2": 17.9, "asymmetry": 0.75, "Vzz_axis": "at 16° to its shortest bond (to Hf)"}, "Pt2": {"Vzz_1e21_V_per_m2": 20.3, "asymmetry": 0.19, "Vzz_axis": "towards a neighbouring Hf"}}}, "ground_state": {"method": "r²SCAN", "program": "dft", "energy_above_hull_meV_per_atom": 28, "magnetic_order": "none"}, "notes_on_the_results": {"notes": ["By Löwdin's projections in the DFT code, Pt1's d orbitals hold 8.84 electrons, and dxy + dx²−y² − (dxz + dyz)/2 − dz² is −0.03, with z along the axis of Vzz; Pt2's d orbitals hold 8.87 electrons, and dxy + dx²−y² − (dxz + dyz)/2 − dz² is +0.02, with z along the axis of Vzz. These counts move charge from anions to cations, so they compare only between sites with like neighbours, and to about 0.03 electron. A positive imbalance makes Vzz more positive, but uneven p orbitals, which aren't counted, often outweigh it.", "The gradient at Pt1 and Pt2 is what is left of large parts that cancel.", "At Mg, Hf1, Hf2 and Hf3, a coarser mesh of k-points may change the gradient by up to a quarter, or by 0.04 × 10²¹ V/m² where it is small.", "We haven't compared a gradient at Pt1 and Pt2 with measurement, so the known error doesn't cover it.", "Where the asymmetry is near 1, Vzz's sign and axis say little."]}, "run_times": {"this_property": ["r²SCAN single point with electric field gradients (12 atoms, 792 k-points): 2.6 min on 4 vCPUs (Intel Xeon).", "r²SCAN single point with electric field gradients on a coarser k-mesh as a check (12 atoms, 360 k-points): 2.6 min on 4 vCPUs (Intel Xeon).", "r²SCAN single point (12 atoms, 360 k-points): 2.0 min on 4 vCPUs (Intel Xeon).", "Together these used 29 vCPU-minutes."]}}